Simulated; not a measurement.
{"formula": "CaMo2B6", "space_group": "Immm", "property": "electric field gradients and quadrupole couplings", "method": {"name": "r²SCAN", "program": "dft", "known_error": "In our tests on 74 crystals, 83 quadrupole couplings of various elements lay typically 10% from the measured ones, and within 25% four times in five, though small ones can be far off."}, "notes": ["The gradients are for atoms at rest. Vzz is the tensor's principal value of largest size. A coupling is the size of eQVzz/h, for the isotope's tabulated quadrupole moment Q (Stone, IAEA, INDC(NDS)-0833, 2021). A site's number counts its element's sites in the structure's order."], "caution": "Some of these results are doubtful; see the notes after them.", "values": {"sites": {"Ca": {"Vzz_1e21_V_per_m2": -1.57, "asymmetry": 0.04, "isotope": "43Ca", "quadrupole_coupling_size_MHz": 1.55, "highest_NQR_line_MHz": 0.332}, "Mo": {"Vzz_1e21_V_per_m2": 7.02, "asymmetry": 0.18, "isotope": "95Mo", "quadrupole_coupling_size_MHz": 3.73, "highest_NQR_line_MHz": 1.11}, "B1": {"Vzz_1e21_V_per_m2": -0.79, "asymmetry": 0.81, "Vzz_axis": "along c", "isotope": "11B", "quadrupole_coupling_size_MHz": 0.776, "highest_NQR_line_MHz": 0.428}, "B2": {"Vzz_1e21_V_per_m2": -0.75, "asymmetry": 0.61, "Vzz_axis": "at 33° to its shortest bond (to B)", "isotope": "11B", "quadrupole_coupling_size_MHz": 0.735, "highest_NQR_line_MHz": 0.389}}}, "structure": {"cell": {"a": 3.117, "b": 7.079, "c": 8.476}, "sites": [["Ca", "2a", 0, 0, 0], ["Mo", "4j", 0.5, 0, 0.3416], ["B", "4h", 0, 0.1575, 0.5], ["B", "8l", 0, 0.2382, 0.3052]], "relaxed_in": "r²SCAN", "starting_structure": "a calculated one from the Alexandria database"}, "ground_state": {"method": "r²SCAN", "program": "dft", "energy_above_hull_meV_per_atom": 77, "magnetic_order": "none"}, "notes_on_the_results": {"notes": ["By Löwdin's projections, B1's p orbital along the axis of Vzz holds 0.88 electrons, and the two across it 0.83 each on average; B2's p orbital along the axis of Vzz holds 0.91 electrons, and the two across it 0.82 each on average. These counts move charge from anions to cations, so they compare only between sites with like neighbours, and to about 0.03 electron. In our tests an imbalance of under 0.2 electron followed the gradient poorly.", "At Ca and Mo, a coarser mesh of k-points may change the gradient by up to a quarter, or by 0.04 × 10²¹ V/m² where it is small.", "Where the asymmetry is near 1, Vzz's sign and axis say little."]}, "run_times": {"this_property": ["r²SCAN single point with electric field gradients, 2 runs (9 atoms): 6 s (2,187 k-points) and 9 s (4,320 k-points) on 16 vCPUs (AMD EPYC).", "r²SCAN single point (9 atoms, 1,029 k-points): 13 s on 4 vCPUs (AMD EPYC).", "Together these used 4.9 vCPU-minutes."]}}